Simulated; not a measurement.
{"formula": "SrAu2O4", "space_group": "I4_1/a", "property": "surface energy and band edges", "of": {"face": "(1 0 1)", "terminations": ["O, with O at 0.18 Å and Sr at 0.27 Å beneath it as cut", "O, with O at 0.96 Å and 3 Au at 1.08 Å beneath it as cut"]}, "method": {"name": "r²SCAN on a slab", "program": "dft"}, "notes": ["The cut breaks 10.8 Sr–O (2.61 to 2.64 Å) and 5.4 Au–O (2.01 Å) bonds per nm², for the two new faces together.", "The slab's two sides differ, so its energy and stress are their means, and any pair of numbers is in the order of the terminations.", "The slab is bare and stoichiometric. A learned potential (PET-OMat) chose its cut.", "The values leave out spin–orbit coupling.", "The remaining notes are on the crystal's structure and ground state.", "In our tests on compounds of Rh, Ir, Pd, Pt or Au with oxygen or a halogen, the gap in r²SCAN was typically 30 to 50% narrower than HSE06's, which may itself be too wide.", "With spin–orbit coupling a gap in r²SCAN is usually too narrow, so it needn't be nearer the real one than the gap without."], "caution": "Some of these results are doubtful; see the notes after them.", "structure": {"origin_choice": 2, "cell": {"a": 6.213, "c": 10.188}, "sites": [["Sr", "4a", 0, 0.25, 0.125], ["Au", "8d", 0, 0, 0.5], ["O", "16f", 0.151, 0.4692, 0.3268]], "relaxed_in": "r²SCAN", "starting_structure": "a measured one from the Crystallography Open Database", "slab": {"atoms": 42, "thickness_A": 15.9, "surface_cell": {"a": 6.21, "b": 6.73, "gamma": 117.5}}}, "values": {"mean_surface_energy_J_per_m2": null, "ionisation_energy_eV": null, "electron_affinity_eV": null}, "ground_state": {"method": "r²SCAN", "program": "dft", "energy_above_hull_meV_per_atom": 0, "magnetic_order": "none"}, "notes_on_the_results": {"notes": ["As cut, the slab has an electric field inside, from a polar cut or from charge that passes between its sides, and it wasn't relaxed. Another termination of this face needn't have one. Such a field tilts a slab's levels, and makes its energy depend on its thickness. So its figures are unreliable, and none is given as a value."], "on_the_method": {"known_error": "None applies, since it gives no value."}}, "run_times": {"this_property": ["The learned potential PET-OMat, first guess at the structure, which DFT may not use (14 atoms): 11 s on 4 vCPUs (Intel Xeon).", "The learned potential PET-OMat, screening and relaxations of candidate slabs, 3 runs (at most 128 atoms): from 90 s (1 face) to 8.6 min (12 faces) on 16 vCPUs (AMD EPYC), summing to 12 min.", "r²SCAN single point, 24 runs: from 7 s (28 atoms, 36 k-points) to 7.4 min (168 atoms, 25 k-points, cell with vacuum) on 16 vCPUs (AMD EPYC), summing to 55 min.", "r²SCAN single point, 3 runs (14 atoms): from 10 s to 17 s (both of those: 54 k-points) on 4 vCPUs (AMD EPYC), summing to 39 s.", "r²SCAN relaxation in a fixed cell, 11 runs (cell with vacuum): from 43 s (56 atoms, 6 k-points, 6 steps) to 6.9 min (168 atoms, 12 k-points, 6 steps) on 16 vCPUs (AMD EPYC), summing to 34 min.", "r²SCAN single point with band energies, 3 runs (cell with vacuum): from 3.3 min (140 atoms, 6 k-points, bands at 17 k-points) to 10 min (168 atoms, 25 k-points, bands at 14 k-points) on 16 vCPUs (AMD EPYC), summing to 20 min.", "r²SCAN single point with band energies, 2 runs (14 atoms, bands at 1 k-point): 7 s (32 k-points) and 8 s (4×4×4 k-mesh) on 4 vCPUs (AMD EPYC).", "HSE06 single point with band energies (14 atoms, 4×4×4 k-mesh, bands at 2 k-points): 24 s on 16 vCPUs (AMD EPYC).", "HSE06 single point, 2 runs (cell with vacuum): 39 min (84 atoms, 2 k-points) and 77 min (56 atoms, 6 k-points) on 16 vCPUs (AMD EPYC).", "HSE06 single point (112 atoms, 4 k-points, cell with vacuum): 2.3 h on 32 vCPUs (AMD EPYC).", "HSE06 single point, unfinished (56 atoms, 8 k-points, cell with vacuum): 6.3 h on 16 vCPUs (AMD EPYC).", "Together these used 238 vCPU-hours.", "These runs were for 6 cuts of its faces together."]}}